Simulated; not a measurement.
{"formula": "BaSr3Pb2", "space_group": "Pmc2_1", "property": "orbital make-up of the electronic states", "method": {"name": "r²SCAN, with Löwdin's projections of the states", "program": "our DFT code", "known_error": "In our tests on 61 crystals, our DFT code and VASP agreed within 0.05 eV on a centre and 1 point on a share nine times in ten, but another choice of orbitals often changes a share by 10 to 60% of itself, and typically moves a centre by 0.1 eV, or by 0.3 for an early metal's d and 0.7 for a metal's p."}, "notes": ["Our DFT code projects the states on free atoms' orbitals, made orthogonal by Löwdin's method, and our own script averages over energy, so counts and shares are approximate.", "A shell's centre is the mean energy of the middle 80% of its filled states, over all its element's atoms, and its marks are the means around their 10% and 90% points. Its count includes its share of the bonds, so a formally empty shell has one too.", "Energies are from the valence-band top, and states are counted down to −17 eV. A shell may have gaps between its marks, so its centre is a mean and needn't be a level. Weight in a distant band can pull a mark far out, and the centre too.", "The shares of the highest filled and the lowest empty state are means over any states that are degenerate with them. Those within 0.3 eV can differ, since a flatter band nearby can outweigh that state.", "The rest of the states lies in shells that aren't named, such as most elements' outer s, or in no orbital, as between the atoms. Most metals' empty p shells aren't projected on, so their neighbours' counts and shares take in part of that weight.", "The empty d shells of Ba and Sr are projected on for the shares, and not for the counts.", "The d shells of Ba and Sr are wide enough to take in part of the neighbours' states, so their weight in the filled states can be too high.", "These states are calculated without spin–orbit coupling, which would split Ba 5p and Pb 6p, and could mix or swap the make-up of the band edges.", "The remaining notes are on the crystal's structure and ground state.", "The ground state's two gaps alone don't show whether spin–orbit coupling has inverted the bands.", "Without spin–orbit coupling, the gap in r²SCAN of a compound of Pb, Bi or Po can be far wider than the real one, as it is in PbTe and Bi₂Te₃.", "With spin–orbit coupling a gap in r²SCAN is usually too narrow, unless the bands are inverted, so it needn't be nearer the real one than the gap without."], "values": {"filled_shells": {"Ba 5p": {"electrons_per_atom": 6.0, "centre_eV": -14.11, "lower_mark_eV": -14.2, "upper_mark_eV": -14.0}, "Pb 6s": {"electrons_per_atom": 1.8, "centre_eV": -7.78, "lower_mark_eV": -8.0, "upper_mark_eV": -7.3}, "Pb 6p": {"electrons_per_atom": 4.4, "centre_eV": -0.89, "lower_mark_eV": -1.9, "upper_mark_eV": -0.3}}, "shares_within_0.3_eV_of_the_valence_band_top_percent": {"Pb 6p": 64, "Sr 4d": 23, "Ba 5d": 9, "the rest": 4}, "shares_within_0.3_eV_of_the_conduction_band_bottom_percent": {"Sr 4d": 44, "Ba 5d": 30, "Pb 6p": 7, "Pb 6s": 3, "the rest": 16}, "shares_of_the_highest_filled_state_percent": {"Pb 6p": 88, "Sr 4d": 6, "Ba 5d": 1, "the rest": 5}, "shares_of_the_lowest_empty_state_percent": {"Sr 4d": 36, "Ba 5d": 24, "Pb 6s": 10, "Pb 6p": 1, "the rest": 29}}, "structure": {"cell": {"a": 5.479, "b": 10.187, "c": 8.781}, "sites": [["Ba", "2a", 0, 0.0697, 0], ["Sr", "2a", 0, 0.3286, 0.3693], ["Sr", "2b", 0.5, 0.1781, 0.6703], ["Sr", "2b", 0.5, 0.4283, 0.0426], ["Pb", "2a", 0, 0.357, 0.7609], ["Pb", "2b", 0.5, 0.1474, 0.277]], "relaxed_in": "r²SCAN", "starting_structure": "a calculated one from the Alexandria database"}, "ground_state": {"method": "r²SCAN", "program": "our DFT code", "energy_above_hull_meV_per_atom": 3, "magnetic_order": "none"}, "notes_on_the_results": {"notes": ["The highest energy at which Ba 5p holds most of the states is −13.98 eV, and the next band begins 5.75 eV above that."]}, "run_times": {"this_property": ["Our DFT code, r²SCAN single point with density of states, 2 runs (12 atoms, 72 k-points, 420-point k-mesh for the density of states): 45 s to 1.9 min each on 16 vCPUs.", "Of these, the runs added for the analysis of the shells (methods run: r²SCAN) used 12 vCPU-minutes.", "Of these, the runs added for the analysis of the band edges (methods run: r²SCAN) used 30 vCPU-minutes.", "A calculation may also rest on runs that weren't added for it."]}}